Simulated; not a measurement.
{"subject": "Diffusion of Sn in place of Ti, with one Ti vacancy, along the (131) twin boundary of TiSi2 (C54)", "series": ["Vacancies, alone or with a guest, diffusing along the (131) twin boundary of TiSi2 (C54), in which the moving element changes", "Diffusion of Sn in place of Ti, with one Ti vacancy, along grain boundaries of TiSi2 (C54), in which the boundary changes"], "method": "Plane-wave PAW r²SCAN, at a cutoff of 360 eV, with no spin–orbit coupling, zero-point energy, tunnelling or entropy. The periodic cell has 144 sites and one defect, 8.3 Å from its images. Its size is fixed, as are the atoms at its second boundary, 13.7 Å away. The perfect crystal's cell has 96 sites, and meshes that are about as dense. A learned potential proposed the defect's forms and the hops between them, some of several atoms at once, within about 4.5 Å of the boundary. An optimiser of ours then relaxed on r²SCAN's forces the forms that might be lowest, and the forms and saddles of the lowest routes, aiming at 0.03 eV/Å, on 5 k-points and with a Gaussian smearing of 0.25 eV. Those runs had no spin. It passed by those of the host's hops that the potential, corrected by the case's DFT results, put about 0.3 eV or more under their route's top. For some lesser hop it found only a path that stays under the route's top, and no saddle. Hops in which atoms pass from site to site in a ring round the cell, or that take an antisite about half its width from the rest of the defect, were left out. Each relaxed hop was traced from end to end, in steps that move no atom by more than about 1 Å, so a short one may have no points but its ends and its top. No frequencies were calculated. Each energy is a single point on 27 k-points, with a search for lower electronic states, extrapolated from a smearing of 0.15 eV. There the program solves a few k-points and interpolates to the rest, and the search's trials take a coarser mesh. The other methods are such single points on r²SCAN's deciding structures, on 27 k-points, scaled to their own volume of TiSi2: PBEsol (330 eV, lengths × 0.996) and RPBE (330 eV, lengths × 1.0114). Lengths, charges and moments are r²SCAN's. A route is a chain of hops that carries Sn on without end, at least partly along the named direction, and its migration barrier is its highest point over that defect's lowest form. A guest and its vacancy or extra atom travel together, within about half the cell's width, so routes on which they part are left out. Of the host's atoms only Ti was sent from site to site, so forms and routes with antisites weren't sought, though any that turned up count. They could raise or lower the barrier. Each migration barrier counts from the lowest state in its own cell, so where the boundary binds the mover it can have a higher one than the crystal and still carry more.", "known_errors": "In random cases without a gap, a second search, twice as hard and on another potential, changed the easiest direction's value by 0.03 eV on average (2% of the mean value), and by over 0.1 eV in 4 of 32, and the other direction's by 0.02 eV on average (1% of the mean value), and by over 0.1 eV in 3 of 32. In tests, mostly of metals' grain boundaries, a new search in a cell of about twice the area changed the easiest direction's value by 0.15 eV on average (8% of the mean value), and by over 0.1 eV in 7 of 12, and the other direction's by 0.13 eV on average (6% of the mean value), and by over 0.1 eV in 3 of 11. One ordered boundary or interface at 0 K isn't a real one, which is more disordered and has many routes. ", "lab_check": "Too few measurements could be compared to pass or fail our migration barriers in conducting compounds. The mean error of r²SCAN was 1.56 eV for 3 loosely measured activation energies of guests in films of TiN (205% of their size, with all of ours too high). Such measurements disagree widely, and a film may have open gaps between its grains.", "clean_boundary": {"method": "r²SCAN", "crystal": "C54", "disorientation_deg": 66.71, "energy_J_m2": 0.543, "excess_volume_A": -0.03, "work_of_separation_J_m2": 3.09, "roomiest_hole_radius_A": 1.89, "roomiest_hole_radius_in_the_bulk_A": 1.74, "repeat_in_coincidence_cells": 1, "found_by": "A search of 1,175 trials on interatomic potentials, ranked by the learned PET-MAD, varied the grains' slide, the boundary's number of atoms and its repeat, at the crystal's composition. r²SCAN relaxed the lowest candidates, and this is the lowest of those that ended soundly, or the simplest that ties with it."}, "doubts": ["At the boundary a lone Ti vacancy's lowest route passes through antisites in r²SCAN. Those weren't sought systematically beside the guest, so the guest's barrier may be too high, and its values don't compare with that vacancy's.", "Some of these results are doubtful; see the notes after them."], "in_the_perfect_crystal": [{"defect": "Sn in place of Ti, with one Ti vacancy", "searched": {"PET-MAD": {"starts": 30, "forms": 19, "paths": 124}, "r²SCAN": {"forms": 2, "paths": 2, "further_tops_looked_at": 4}}, "forms": [{"form": "A", "Sn": {"neighbours_A": {"Si": [2.71, 2.74, 2.77, 2.81, 2.93, 2.97, 3.0, 3.01, 3.01, 3.04], "Ti": [3.13, 3.15, 3.15, 3.28]}, "next_atom_beyond_those_A": 4.16, "Voronoi_volume_A3": 17.2, "from_the_nearest_Ti_site_A": 0.09, "Bader_charge_e": 0.2}, "emptiest_Ti_site_before_it_was_emptied": {"neighbours_A": {"Si": [2.55, 2.55, 2.55, 2.55, 2.74, 2.74, 2.74, 2.74, 2.78, 2.78], "Ti": [3.19, 3.19, 3.19, 3.19]}, "next_atom_beyond_those_A": 4.18, "Voronoi_volume_A3": 14.0}, "nearest_atom_to_that_site_now_A": 2.26, "Sn_to_that_A": 4.56, "over_the_lowest_form_eV": {"r²SCAN": 0.0}}, {"form": "B", "Sn": {"neighbours_A": {"Si": [2.73, 2.73, 2.74, 2.74, 2.98, 2.99, 3.03, 3.04, 3.04, 3.04], "Ti": [3.15, 3.15, 3.15, 3.15]}, "next_atom_beyond_those_A": 4.17, "Voronoi_volume_A3": 17.2, "from_the_nearest_Ti_site_A": 0.0, "Bader_charge_e": 0.18}, "emptiest_Ti_site_before_it_was_emptied": {"neighbours_A": {"Si": [2.55, 2.55, 2.55, 2.55, 2.74, 2.74, 2.74, 2.74, 2.78, 2.78], "Ti": [3.19, 3.19, 3.19, 3.19]}, "next_atom_beyond_those_A": 4.18, "Voronoi_volume_A3": 14.0}, "nearest_atom_to_that_site_now_A": 2.44, "Sn_to_that_A": 4.78, "over_the_lowest_form_eV": {"r²SCAN": 0.41}}], "main_hops": [{"hop": 1, "between_forms": ["A", "A"], "atoms_that_move_A": [["Sn", 4.48], ["Si", 0.81], ["Si", 0.81]], "Sn_at_the_top": {"neighbours_A": {"Si": [2.62, 2.62, 2.79, 2.8, 2.85, 2.86]}, "next_atom_beyond_those_A": 3.4, "Voronoi_volume_A3": 21.0, "Bader_charge_e": 0.33}, "top_over_its_two_ends_eV": {"r²SCAN": [2.39, 2.39]}, "top_over_the_lowest_form_eV": {"r²SCAN": 2.39}}, {"hop": 2, "between_forms": ["B", "A"], "atoms_that_move_A": [["Ti", 3.29]], "Ti_at_the_top": {"neighbours_A": {"Si": [2.35, 2.42, 2.43, 2.53]}, "next_atom_beyond_those_A": 2.86, "Voronoi_volume_A3": 17.1, "Bader_charge_e": 1.21}, "top_over_its_two_ends_eV": {"r²SCAN": [3.74, 4.16]}, "top_over_the_lowest_form_eV": {"r²SCAN": 4.16}}], "lowest_route_in_any_direction": {"hops_in_a_repeat": 6, "repeat_A": 5.92, "highest_hop": 2, "migration_barrier_eV": {"r²SCAN": 4.16, "PBEsol": 4.16, "RPBE": 3.87}}}], "at_the_boundary": [{"defect": "Sn in place of Ti, with one Ti vacancy", "searched": {"PET-MAD": {"starts": 128, "forms": 226, "paths": 1091}, "r²SCAN": {"forms": 82, "paths": 32, "further_tops_looked_at": 26}}, "forms": [{"form": "A", "Sn": {"height_A": 1.47, "neighbours_A": {"Ti": [2.67, 2.7, 2.89], "Si": [2.77, 2.77, 2.81, 2.95, 2.99, 3.01, 3.14, 3.15, 3.36, 3.45]}, "next_atom_beyond_those_A": 4.06, "Voronoi_volume_A3": 18.3, "from_the_nearest_Ti_site_A": 2.36, "Bader_charge_e": 0.02}, "antisites": ["Sn on Si, 2.5 Å from the empty site"], "atoms_between_sites": ["Si", "Si"], "element_of_the_empty_site": "Ti", "emptiest_Ti_site_before_it_was_emptied": {"height_A": 1.81, "neighbours_A": {"Si": [2.49, 2.51, 2.57, 2.64, 2.7, 2.71, 2.73, 2.81, 2.83, 2.84]}, "next_atom_beyond_those_A": 3.13, "Voronoi_volume_A3": 14.3}, "nearest_atom_to_that_site_now_A": 1.56, "Sn_to_that_A": 2.63, "host_atoms_well_off_their_sites": 1, "over_the_lowest_form_eV": {"r²SCAN": 0.0}}, {"form": "B", "Sn": {"height_A": 1.99, "neighbours_A": {"Si": [2.68, 2.76, 2.8, 2.83, 2.84, 2.93, 2.94, 3.0, 3.1, 3.18], "Ti": [3.02, 3.1, 3.19]}, "next_atom_beyond_those_A": 3.57, "Voronoi_volume_A3": 17.4, "from_the_nearest_Ti_site_A": 0.28, "Bader_charge_e": 0.23}, "emptiest_Ti_site_before_it_was_emptied": {"height_A": 1.81, "neighbours_A": {"Si": [2.49, 2.51, 2.57, 2.64, 2.7, 2.71, 2.73, 2.81, 2.83, 2.84]}, "next_atom_beyond_those_A": 3.13, "Voronoi_volume_A3": 14.3}, "nearest_atom_to_that_site_now_A": 1.83, "Sn_to_that_A": 4.69, "over_the_lowest_form_eV": {"r²SCAN": 0.06}}, {"form": "C", "Sn": {"height_A": 1.13, "neighbours_A": {"Si": [2.65, 2.7, 2.74, 2.81, 2.84, 2.9, 2.9, 2.94, 3.02], "Ti": [2.93, 2.96, 3.04]}, "next_atom_beyond_those_A": 3.4, "Voronoi_volume_A3": 16.5, "from_the_nearest_Ti_site_A": 0.45, "Bader_charge_e": 0.19}, "emptiest_Ti_site_before_it_was_emptied": {"height_A": 1.81, "neighbours_A": {"Si": [2.49, 2.51, 2.57, 2.64, 2.7, 2.71, 2.73, 2.81, 2.83, 2.84]}, "next_atom_beyond_those_A": 3.13, "Voronoi_volume_A3": 14.3}, "nearest_atom_to_that_site_now_A": 2.2, "Sn_to_that_A": 3.82, "over_the_lowest_form_eV": {"r²SCAN": 0.66}}, {"form": "D", "Sn": {"height_A": 2.0, "neighbours_A": {"Si": [2.65, 2.68, 2.82, 2.83, 2.85, 2.89, 2.89, 2.93, 2.97, 3.13], "Ti": [3.0, 3.07, 3.25]}, "next_atom_beyond_those_A": 3.6, "Voronoi_volume_A3": 16.8, "from_the_nearest_Ti_site_A": 0.25, "Bader_charge_e": 0.2}, "emptiest_Ti_site_before_it_was_emptied": {"height_A": 1.34, "neighbours_A": {"Si": [2.5, 2.54, 2.55, 2.56, 2.6, 2.63, 2.69, 2.72, 2.78], "Ti": [3.11, 3.13, 3.16, 3.18, 3.25]}, "next_atom_beyond_those_A": 4.08, "Voronoi_volume_A3": 14.0}, "nearest_atom_to_that_site_now_A": 2.25, "Sn_to_that_A": 4.53, "over_the_lowest_form_eV": {"r²SCAN": 0.89}}, {"form": "E", "Sn": {"height_A": 1.74, "neighbours_A": {"Si": [2.54, 2.64, 2.74, 2.93, 2.99, 3.02, 3.13, 3.19, 3.21], "Ti": [2.71, 2.79, 2.93]}, "next_atom_beyond_those_A": 3.6, "Voronoi_volume_A3": 17.6, "from_the_nearest_Ti_site_A": 1.98, "Bader_charge_e": 0.04}, "antisites": ["Sn on Si, 2.6 Å from the empty site"], "atoms_between_sites": ["Si"], "element_of_the_empty_site": "Ti", "emptiest_Ti_site_before_it_was_emptied": {"height_A": 1.81, "neighbours_A": {"Si": [2.49, 2.51, 2.57, 2.64, 2.7, 2.71, 2.73, 2.81, 2.83, 2.84]}, "next_atom_beyond_those_A": 3.13, "Voronoi_volume_A3": 14.3}, "nearest_atom_to_that_site_now_A": 0.74, "Sn_to_that_A": 3.15, "host_atoms_well_off_their_sites": 1, "over_the_lowest_form_eV": {"r²SCAN": 1.04}}, {"form": "F", "Sn": {"height_A": 2.12, "neighbours_A": {"Si": [2.59, 2.65, 2.71, 2.81, 2.87, 2.91, 2.97, 3.01, 3.01, 3.09], "Ti": [3.13, 3.14]}, "next_atom_beyond_those_A": 3.77, "Voronoi_volume_A3": 17.2, "from_the_nearest_Ti_site_A": 0.35, "Bader_charge_e": 0.21}, "emptiest_Ti_site_before_it_was_emptied": {"height_A": 3.57, "neighbours_A": {"Si": [2.54, 2.55, 2.55, 2.57, 2.62, 2.68, 2.73, 2.76, 2.77, 2.79], "Ti": [3.19, 3.19, 3.22, 3.27]}, "next_atom_beyond_those_A": 4.13, "Voronoi_volume_A3": 13.9}, "nearest_atom_to_that_site_now_A": 2.47, "Sn_to_that_A": 2.88, "over_the_lowest_form_eV": {"r²SCAN": 1.36}}, {"form": "G", "Sn": {"height_A": 2.11, "neighbours_A": {"Si": [2.61, 2.62, 2.76, 2.85, 2.88, 2.89, 2.91, 2.94, 3.07, 3.07], "Ti": [3.01, 3.04, 3.09]}, "next_atom_beyond_those_A": 3.71, "Voronoi_volume_A3": 16.5, "from_the_nearest_Ti_site_A": 0.31, "Bader_charge_e": 0.18}, "emptiest_Ti_site_before_it_was_emptied": {"height_A": 4.19, "neighbours_A": {"Si": [2.54, 2.54, 2.55, 2.55, 2.71, 2.74, 2.74, 2.75, 2.77, 2.9], "Ti": [3.18, 3.18, 3.18, 3.19]}, "next_atom_beyond_those_A": 3.99, "Voronoi_volume_A3": 14.1}, "nearest_atom_to_that_site_now_A": 2.33, "Sn_to_that_A": 4.67, "over_the_lowest_form_eV": {"r²SCAN": 1.5}}, {"form": "H", "Sn": {"height_A": 3.36, "neighbours_A": {"Si": [2.71, 2.73, 2.78, 2.83, 2.85, 2.86, 2.98, 3.08, 3.17, 3.33], "Ti": [3.04, 3.09, 3.09, 3.46]}, "next_atom_beyond_those_A": 3.91, "Voronoi_volume_A3": 17.5, "from_the_nearest_Ti_site_A": 0.31, "Bader_charge_e": 0.27}, "emptiest_Ti_site_before_it_was_emptied": {"height_A": 1.34, "neighbours_A": {"Si": [2.5, 2.54, 2.55, 2.56, 2.6, 2.63, 2.69, 2.72, 2.78], "Ti": [3.11, 3.13, 3.16, 3.18, 3.25]}, "next_atom_beyond_those_A": 4.08, "Voronoi_volume_A3": 14.0}, "nearest_atom_to_that_site_now_A": 2.21, "Sn_to_that_A": 4.44, "host_atoms_well_off_their_sites": 1, "over_the_lowest_form_eV": {"r²SCAN": 2.02}}, {"form": "I", "Sn": {"height_A": 0.3, "neighbours_A": {"Si": [2.64, 2.65, 2.67, 2.7, 2.75, 2.81, 3.15], "Ti": [2.94, 3.08, 3.16]}, "next_atom_beyond_those_A": 3.37, "Voronoi_volume_A3": 18.0, "from_the_nearest_Ti_site_A": 1.9, "Bader_charge_e": 0.26}, "emptiest_Ti_site_before_it_was_emptied": {"height_A": 1.34, "neighbours_A": {"Si": [2.5, 2.54, 2.55, 2.56, 2.6, 2.63, 2.69, 2.72, 2.78], "Ti": [3.11, 3.13, 3.16, 3.18, 3.25]}, "next_atom_beyond_those_A": 4.08, "Voronoi_volume_A3": 14.0}, "nearest_atom_to_that_site_now_A": 2.11, "Sn_to_that_A": 3.94, "host_atoms_well_off_their_sites": 2, "over_the_lowest_form_eV": {"r²SCAN": 2.51}}, {"form": "J", "Sn": {"height_A": 1.13, "neighbours_A": {"Si": [2.61, 2.75, 2.8, 2.8, 2.87, 2.89, 2.97, 3.01], "Ti": [2.92, 3.01, 3.06, 3.24]}, "next_atom_beyond_those_A": 3.49, "Voronoi_volume_A3": 17.4, "from_the_nearest_Ti_site_A": 0.34}, "emptiest_Ti_site_before_it_was_emptied": {"height_A": 1.81, "neighbours_A": {"Si": [2.49, 2.51, 2.57, 2.64, 2.7, 2.71, 2.73, 2.81, 2.83, 2.84]}, "next_atom_beyond_those_A": 3.13, "Voronoi_volume_A3": 14.3}, "nearest_atom_to_that_site_now_A": 2.25, "Sn_to_that_A": 3.9, "host_atoms_well_off_their_sites": 3, "over_the_lowest_form_eV": {"r²SCAN": 3.93}}], "main_hops": [{"hop": 1, "between_forms": ["H", "F"], "atoms_that_move_A": [["Ti", 3.0], ["Sn", 2.99], ["Si", 0.97]], "Sn_at_the_top": {"height_A": 3.41, "neighbours_A": {"Si": [2.71, 2.74, 2.8, 2.84, 2.86, 2.89, 3.04, 3.08, 3.2], "Ti": [2.96, 3.34]}, "next_atom_beyond_those_A": 3.43, "Voronoi_volume_A3": 18.4, "Bader_charge_e": 0.35}, "top_over_its_two_ends_eV": {"r²SCAN": [2.07, 2.73]}, "top_over_the_lowest_form_eV": {"r²SCAN": 4.09}}, {"hop": 2, "between_forms": ["C", "J"], "atoms_that_move_A": [["Ti", 2.05], ["Si", 1.21], ["Si", 1.04]], "Ti_at_the_top": {"height_A": 0.33, "neighbours_A": {"Si": [2.42, 2.43, 2.51, 2.58, 2.7, 2.75, 2.91]}, "next_atom_beyond_those_A": 3.12, "Voronoi_volume_A3": 17.4}, "top_over_its_two_ends_eV": {"r²SCAN": [3.58, 0.32]}, "top_over_the_lowest_form_eV": {"r²SCAN": 4.25}}, {"hop": 3, "between_forms": ["I", "E"], "atoms_that_move_A": [["Si", 2.88], ["Sn", 2.54], ["Si", 1.74], ["Si", 1.1]], "Sn_at_the_top": {"height_A": 0.23, "neighbours_A": {"Si": [2.57, 2.6, 2.63, 2.91, 3.0, 3.0, 3.04, 3.11, 3.14], "Ti": [2.81, 2.83, 2.88]}, "next_atom_beyond_those_A": 3.35, "Voronoi_volume_A3": 16.7}, "top_over_its_two_ends_eV": {"r²SCAN": [2.09, 3.56]}, "top_over_the_lowest_form_eV": {"r²SCAN": 4.6}}, {"hop": 4, "between_forms": ["D", "G"], "atoms_that_move_A": [["Ti", 3.36]], "Ti_at_the_top": {"height_A": 2.68, "neighbours_A": {"Si": [2.37, 2.39, 2.45, 2.48, 2.63, 2.67, 2.88]}, "next_atom_beyond_those_A": 3.12, "Voronoi_volume_A3": 16.3, "Bader_charge_e": 1.2}, "top_over_its_two_ends_eV": {"r²SCAN": [3.83, 3.22]}, "top_over_the_lowest_form_eV": {"r²SCAN": 4.72}}], "lowest_route_along_[10-1]": {"hops_in_a_repeat": 18, "repeat_A": {"[10-1]": 4.88, "normal to [10-1]": 0.0}, "highest_hop": 2, "migration_barrier_eV": {"r²SCAN": 4.25, "PBEsol": 4.54, "RPBE": 4.1}}, "lowest_route_along_the_normal_to_[10-1]": {"hops_in_a_repeat": 18, "repeat_A": {"[10-1]": 1.38, "normal to [10-1]": 7.48}, "highest_hop": 4, "migration_barrier_eV": {"r²SCAN": 4.72, "PBEsol": 4.73, "RPBE": 4.37}}}], "result": {"in the perfect crystal": {"migration_barrier_eV": {"r²SCAN": 4.16, "PBEsol": 4.16, "RPBE": 3.87}}, "along [10-1]": {"migration_barrier_eV": {"r²SCAN": 4.25, "PBEsol": 4.54, "RPBE": 4.1}}, "along the normal to [10-1]": {"migration_barrier_eV": {"r²SCAN": 4.72, "PBEsol": 4.73, "RPBE": 4.37}}, "segregation_energy_eV_negative_if_bound": {"r²SCAN": -1.89, "PBEsol": -1.85, "RPBE": -1.78}, "easiest_top_over_the_lowest_state_in_the_perfect_crystal_eV": {"r²SCAN": 2.36, "PBEsol": 2.69, "RPBE": 2.32}, "easiest_direction_less_the_perfect_crystal_eV": {"r²SCAN": 0.09, "PBEsol": 0.37, "RPBE": 0.23}, "agreement": "The methods agree on the sign. In r²SCAN, PBEsol and RPBE the migration barrier is higher along the boundary. They span 0.28 eV, or 76% of the largest.", "with_the_segregation_energy_counted": {"about": "That difference plus the segregation energy is the change in the activation energy of the flux that this defect carries, while it's dilute and in equilibrium with the perfect crystal. A strongly bound one soon fills its sites, and then gains less. Another defect may carry more.", "easiest_direction_less_the_perfect_crystal_eV": {"r²SCAN": -1.8, "PBEsol": -1.48, "RPBE": -1.55}, "agreement": "The methods agree on the sign. In r²SCAN, PBEsol and RPBE that flux has a lower activation energy along the boundary. They span 0.32 eV, or 18% of the largest."}, "log10_rates": {"about": "The common logarithm of (kT/h) exp(−E/kT), per second, with that migration barrier as E. The prefactor is assumed, and entropies and correlation are left out, so it may be off by a few powers of ten. It's for a defect that is already there.", "at_100_C": {"easiest direction": {"r²SCAN": -44.5, "PBEsol": -48.4, "RPBE": -42.5, "spread": 5.9}, "perfect crystal": {"r²SCAN": -43.3, "PBEsol": -43.3, "RPBE": -39.4, "spread": 3.9}}, "at_400_C": {"easiest direction": {"r²SCAN": -18.7, "PBEsol": -20.8, "RPBE": -17.5, "spread": 3.3}, "perfect crystal": {"r²SCAN": -18.0, "PBEsol": -18.0, "RPBE": -15.8, "spread": 2.2}}}}, "structures": {"of": "Sn in place of Ti, with one Ti vacancy, at the boundary, relaxed in r²SCAN", "cell_A": [[6.2638, 7.4844, 0.0], [-3.5063, 7.4844, 0.0], [0.0, 0.0, 27.4326]], "boundary_at_z_A": 13.72, "symbols": "Si Si Si Si Si Si Si Si Si Si Si Si Si Si Si Si Ti Ti Ti Ti Ti Ti Ti Ti Si Si Si Si Si Si Si Si Si Si Si Si Si Si Si Si Si Si Si Si Si Si Si Si Si Si Si Si Si Si Si Si Si Si Si Si Si Si Si Si Si Si Si Si Si Si Si Si Si Si Si Si Si Si Si Si Si Si Si Si Si Si Si Si Si Si Si Si Si Si Si Si Si Si Si Si Si Si Si Si Ti Ti Ti Ti Ti Ti Ti Ti Ti Ti Ti Ti Ti Ti Ti Ti Ti Ti Ti Ti Ti Ti Ti Ti Ti Ti Ti Ti Ti Ti Ti Ti Ti Ti Ti Ti Ti Ti Sn", "lowest_form_A": [[5.22, 5.35, 0.4], [2.6, 0.58, 0.45], [0.2, 0.77, 0.92], [3.83, 3.39, 1.12], [1.33, 4.38, 25.55], [2.51, 1.89, 25.68], [2.54, 6.44, 25.9], [4.92, 1.69, 26.01], [6.6, 12.84, 0.4], [3.98, 8.06, 0.45], [1.58, 8.26, 0.92], [5.21, 10.88, 1.12], [2.71, 11.86, 25.55], [3.89, 9.37, 25.68], [3.92, 13.92, 25.9], [6.3, 9.17, 26.01], [1.4, 2.96, 0.41], [2.74, 5.87, 0.96], [4.99, 6.91, 25.63], [3.79, 4.06, 26.09], [2.78, 10.45, 0.41], [4.12, 13.36, 0.96], [6.37, 14.4, 25.63], [5.17, 11.55, 26.09], [2.57, 1.95, 2.66], [1.44, 4.5, 2.72], [3.88, 4.83, 3.23], [2.68, 7.37, 3.29], [1.4, 6.0, 4.95], [3.76, 1.05, 5.01], [1.31, 1.37, 5.49], [5.03, 3.9, 5.55], [3.74, 2.52, 7.22], [2.58, 5.07, 7.3], [5.01, 5.38, 7.76], [2.46, 0.44, 7.86], [2.58, 6.56, 9.47], [4.83, 1.58, 9.56], [2.4, 1.92, 10.07], [1.33, 4.5, 10.05], [4.93, 3.3, 11.77], [3.74, 5.68, 11.98], [4.67, 0.94, 12.24], [1.35, 5.9, 12.32], [1.05, 2.06, 14.11], [3.67, 6.9, 14.22], [6.07, 6.67, 14.69], [2.47, 4.05, 14.86], [3.71, 5.53, 16.39], [4.85, 2.97, 16.44], [2.42, 2.64, 16.95], [3.6, 0.12, 17.03], [4.87, 1.49, 18.69], [2.52, 6.45, 18.74], [4.96, 6.1, 19.25], [1.25, 3.58, 19.3], [2.52, 4.98, 20.94], [3.68, 2.45, 21.02], [1.25, 2.1, 21.52], [3.78, 7.06, 21.59], [3.67, 0.98, 23.26], [1.36, 5.94, 23.28], [3.81, 5.58, 23.78], [4.95, 3.07, 23.84], [3.95, 9.43, 2.66], [2.82, 11.98, 2.72], [5.25, 12.32, 3.22], [4.05, 14.86, 3.29], [2.78, 13.48, 4.94], [5.14, 8.53, 5.0], [2.69, 8.86, 5.49], [6.4, 11.39, 5.56], [5.12, 9.99, 7.2], [3.95, 12.54, 7.29], [6.39, 12.9, 7.77], [3.85, 7.93, 7.85], [3.96, 14.0, 9.44], [6.21, 9.05, 9.48], [3.8, 9.4, 10.07], [2.72, 11.94, 10.08], [6.3, 10.94, 11.73], [5.11, 13.19, 11.99], [8.59, 8.31, 12.28], [2.69, 13.28, 12.29], [2.48, 9.51, 14.05], [5.04, 14.35, 14.29], [7.46, 14.17, 14.71], [3.84, 11.55, 14.87], [5.09, 12.99, 16.43], [6.23, 10.47, 16.48], [3.78, 10.13, 16.96], [4.98, 7.58, 17.06], [6.24, 8.98, 18.7], [3.89, 13.94, 18.75], [6.34, 13.59, 19.24], [2.62, 11.06, 19.3], [3.9, 12.47, 20.94], [5.07, 9.93, 21.03], [2.62, 9.58, 21.52], [5.16, 14.55, 21.59], [5.05, 8.46, 23.26], [2.74, 13.43, 23.28], [5.19, 13.07, 23.78], [6.33, 10.55, 23.84], [5.12, 6.97, 2.62], [5.02, 2.38, 3.23], [2.58, 3.52, 4.99], [3.85, 6.38, 5.52], [0.03, 0.03, 7.23], [1.3, 2.91, 7.84], [3.75, 4.06, 9.53], [5.02, 6.87, 10.06], [3.56, 1.6, 14.67], [2.47, 3.48, 12.38], [4.88, 4.49, 14.12], [1.14, 0.51, 16.36], [1.27, 5.11, 16.97], [3.69, 3.96, 18.71], [2.43, 1.1, 19.27], [6.22, 7.46, 21.0], [4.96, 4.58, 21.56], [2.51, 3.46, 23.25], [1.23, 0.6, 23.87], [6.5, 14.46, 2.62], [6.4, 9.86, 3.23], [3.96, 11.0, 4.98], [5.22, 13.87, 5.52], [1.41, 7.53, 7.25], [2.67, 10.38, 7.84], [5.13, 11.55, 9.5], [6.38, 14.44, 10.18], [3.88, 11.0, 12.38], [6.27, 12.01, 14.12], [4.92, 9.1, 14.81], [2.53, 7.99, 16.36], [2.64, 12.59, 16.98], [5.07, 11.45, 18.73], [3.8, 8.58, 19.28], [7.6, 14.94, 20.99], [6.34, 12.07, 21.56], [3.89, 10.94, 23.25], [2.61, 8.08, 23.87], [8.73, 0.96, 12.24]], "top_of_the_easiest_route_A": [[5.22, 5.35, 0.4], [2.6, 0.58, 0.45], [0.2, 0.77, 0.92], [3.83, 3.39, 1.12], [1.33, 4.38, 25.55], [2.51, 1.89, 25.68], [2.54, 6.44, 25.9], [4.92, 1.69, 26.01], [6.6, 12.84, 0.4], [3.98, 8.06, 0.45], [1.58, 8.26, 0.92], [5.21, 10.88, 1.12], [2.71, 11.86, 25.55], [3.89, 9.37, 25.68], [3.92, 13.92, 25.9], [6.3, 9.17, 26.01], [1.4, 2.96, 0.41], [2.74, 5.87, 0.96], [4.99, 6.91, 25.63], [3.79, 4.06, 26.09], [2.78, 10.45, 0.41], [4.12, 13.36, 0.96], [6.37, 14.4, 25.63], [5.17, 11.55, 26.09], [2.57, 1.92, 2.64], [1.44, 4.47, 2.71], [3.87, 4.81, 3.22], [2.68, 7.34, 3.28], [1.4, 5.93, 4.93], [3.76, 0.98, 4.97], [1.31, 1.31, 5.46], [5.02, 3.86, 5.52], [3.72, 2.46, 7.14], [2.58, 4.97, 7.26], [5.01, 5.3, 7.76], [2.48, 0.35, 7.8], [2.62, 6.46, 9.48], [4.63, 1.42, 9.32], [2.41, 1.79, 10.23], [1.32, 4.31, 10.03], [4.92, 2.86, 11.88], [3.78, 5.48, 11.94], [3.49, 0.77, 12.18], [1.35, 5.69, 12.12], [1.1, 2.41, 14.43], [3.76, 6.91, 14.12], [6.1, 6.54, 14.78], [2.46, 4.68, 14.74], [3.74, 5.62, 16.54], [4.88, 3.14, 16.74], [2.25, 2.83, 17.18], [3.6, 0.11, 17.22], [4.87, 1.59, 18.73], [2.53, 6.54, 18.81], [4.97, 6.23, 19.23], [1.23, 3.68, 19.38], [2.52, 5.06, 21.0], [3.69, 2.5, 21.07], [1.25, 2.16, 21.55], [3.8, 7.13, 21.6], [3.67, 1.01, 23.28], [1.36, 5.97, 23.31], [3.81, 5.61, 23.78], [4.95, 3.09, 23.84], [3.95, 9.4, 2.65], [2.82, 11.96, 2.71], [5.25, 12.29, 3.22], [4.05, 14.82, 3.28], [2.78, 13.42, 4.93], [5.14, 8.47, 4.98], [2.69, 8.8, 5.47], [6.4, 11.32, 5.54], [5.12, 9.92, 7.21], [3.95, 12.45, 7.27], [6.39, 12.76, 7.76], [3.86, 7.85, 7.82], [4.01, 13.89, 9.41], [6.47, 8.79, 9.34], [3.12, 9.73, 10.09], [2.67, 12.03, 10.21], [6.34, 10.78, 11.92], [5.12, 13.12, 11.88], [5.01, 9.04, 11.09], [2.69, 13.38, 12.39], [3.16, 9.34, 14.22], [5.06, 14.46, 14.04], [7.62, 14.43, 14.22], [3.92, 11.62, 14.9], [5.13, 13.17, 16.32], [6.16, 10.62, 16.39], [3.78, 10.2, 16.95], [5.01, 7.72, 17.05], [6.26, 9.08, 18.7], [3.9, 14.02, 18.76], [6.34, 13.67, 19.28], [2.65, 11.16, 19.32], [3.91, 12.54, 20.97], [5.07, 9.98, 21.04], [2.63, 9.64, 21.53], [5.17, 14.61, 21.61], [5.05, 8.5, 23.26], [2.74, 13.46, 23.3], [5.18, 13.1, 23.79], [6.33, 10.58, 23.85], [5.12, 6.95, 2.6], [5.02, 2.35, 3.22], [2.58, 3.47, 4.95], [3.85, 6.33, 5.52], [0.03, -0.06, 7.19], [1.31, 2.84, 7.79], [3.76, 3.93, 9.53], [5.04, 6.77, 10.12], [2.54, 3.29, 12.49], [4.91, 4.38, 14.15], [1.18, 0.63, 16.31], [1.27, 5.24, 17.02], [3.69, 4.06, 18.81], [2.42, 1.19, 19.3], [6.24, 7.52, 21.01], [4.97, 4.64, 21.56], [2.51, 3.49, 23.27], [1.23, 0.62, 23.88], [6.5, 14.43, 2.61], [6.4, 9.83, 3.22], [3.96, 10.95, 4.96], [5.23, 13.81, 5.51], [1.41, 7.43, 7.21], [2.64, 10.32, 7.76], [5.11, 11.38, 9.55], [6.44, 14.24, 10.04], [2.66, 7.92, 11.85], [3.83, 10.94, 12.42], [6.28, 12.15, 14.13], [5.61, 8.57, 13.39], [2.5, 8.08, 16.4], [2.69, 12.7, 16.98], [5.07, 11.54, 18.72], [3.82, 8.68, 19.26], [7.61, 15.0, 21.04], [6.34, 12.12, 21.58], [3.89, 10.98, 23.26], [2.61, 8.1, 23.87], [3.65, 1.84, 14.88]]}, "notes_on_the_results": {"doubts": ["For Sn in place of Ti, with one Ti vacancy, at the boundary: in this narrow cell it can travel through its periodic image, by a closed row of displaced atoms or by leaving a part of itself behind, which is no lone defect's route. Such forms, and the hops whose proposed paths do so, were set aside. ", "For Sn in place of Ti, with one Ti vacancy, at the boundary: its lowest form has an atom on another element's site, and might come apart. Such forms weren't sought systematically, so other cells may have one that was missed. In r²SCAN, at the relaxations' settings, it lies 0.06 eV under the lowest relaxed form with none, from which its barriers would be that much lower. The relaxed hops of its routes don't pass that form, so its barriers assume equilibrium between the forms, and leaving it may take more.", "For Sn in place of Ti, with one Ti vacancy, at the boundary: its route along [10-1] passes a form with an atom on another element's site, and such routes weren't sought systematically.", "For Sn in place of Ti, with one Ti vacancy, at the boundary: its route along the normal to [10-1] passes a form with an atom on another element's site, and such routes weren't sought systematically."]}, "run_times": ["search for forms and paths on the learned potential PET-MAD, 2 runs (143 atoms): 3,149 to 6,879 s each on 16 vCPUs (AMD EPYC).", "r²SCAN relaxations of forms, paths and saddles in the DFT code, 27 runs (143 atoms): 11 to 341 s each on one H100.", "force constants on the learned potential PET-MAD, from which DFT's optimiser starts, 21 runs (143 atoms): 35 to 493 s each on 8 vCPUs (AMD EPYC, AMD EPYC 9755, Intel Xeon).", "search for forms and paths on the learned potential PET-MAD, 28 runs (95 to 143 atoms): 2 to 2,934 s each on 8 vCPUs (AMD EPYC, Intel Xeon).", "r²SCAN single point, with a search for lower electronic states, in the DFT code, 14 runs (143 atoms): 29 to 41 s each on one H100.", "PBEsol stresses of the perfect crystal, for its lattice, in the DFT code (6 atoms): 76 s on 16 vCPUs (AMD EPYC).", "PBEsol single point, with a search for lower electronic states, in the DFT code, 4 runs (143 atoms): 18 to 20 s each on one H100.", "RPBE stresses of the perfect crystal, for its lattice, in the DFT code (6 atoms): 59 s on 16 vCPUs (AMD EPYC).", "RPBE single point, with a search for lower electronic states, in the DFT code, 4 runs (143 atoms): 17 to 28 s each on one H100.", "r²SCAN single point, with a search for lower electronic states, in the DFT code (144 atoms): 28 s on one H200.", "PBEsol single point, with a search for lower electronic states, in the DFT code (144 atoms): 19 s on one H200.", "RPBE single point, with a search for lower electronic states, in the DFT code (144 atoms): 22 s on one H200.", "r²SCAN relaxations of forms, paths and saddles in the DFT code, 4 runs (95 atoms): 137 to 1,109 s each on 8 vCPUs (AMD EPYC 9755).", "r²SCAN single point, with a search for lower electronic states, in the DFT code, 5 runs (95 to 96 atoms): 278 to 429 s each on 8 vCPUs (AMD EPYC, AMD EPYC 9755).", "PBEsol single point, with a search for lower electronic states, in the DFT code, 3 runs (95 to 96 atoms): 115 to 216 s each on 8 vCPUs (AMD EPYC, AMD EPYC 9755).", "RPBE single point, with a search for lower electronic states, in the DFT code, 3 runs (95 to 96 atoms): 99 to 182 s each on 8 vCPUs (AMD EPYC, AMD EPYC 9755)."]}